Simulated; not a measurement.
{"formula": "KC2O4N5·2H2O", "space_group": "P1", "property": "relaxed structure and formation energy", "method": {"name": "r²SCAN+rVV10", "program": "dft", "known_error": "On molecular and organic crystals with hydrogen in our tests, none with a Hubbard U, it put 14 formation energies 0.1 eV per atom below their measured enthalpies, and made volumes 5% too small, on average. Its competing phases and elements may have used any of our builds. Put on one zero, their energies agreed within 0.13 meV per atom in nine of ten, but about one magnetic run in fifty ended in another state."}, "notes": ["A learned potential took the relaxation's first steps, and DFT finished it. No distortion of lower symmetry was looked for, except any that an order of spins or orbitals brings, so the crystal may be unstable against one.", "The hull is built from a list of measured and predicted phases of these elements, in the same method. Most of those were relaxed by a learned potential and then loosely by DFT, which in a few left the potential's cell as it was.", "The formation energy leaves out zero-point energy, which matters with so much hydrogen.", "An organic compound can lie far above the hull and still keep, since its bonds change only over high barriers.", "A label such as C1 counts that element's sites, in the structure's order.", "The formation energy is relative to bcc K, graphite, O₂ molecules, N₂ molecules and H₂ molecules.", "Our list of phases has no other structure of this formula, so none was compared.", "The gap in r²SCAN+rVV10 is typically 20 to 30% too narrow, by our tests."], "structure": {"cell": {"a": 4.475, "b": 6.217, "c": 7.6, "alpha": 94.8, "beta": 91.28, "gamma": 109.81}, "sites": [["K", "1a", 0.0115, 0.001, -0.0052], ["C", "1a", 0.2289, 0.4633, 0.5825], ["C", "1a", 0.3474, 0.2075, 0.4546], ["O", "1a", 0.0223, 0.7379, 0.6755], ["O", "1a", 0.3469, 0.6608, 0.8569], ["O", "1a", 0.4399, 0.9403, 0.2613], ["O", "1a", 0.6482, 0.2554, 0.9384], ["O", "1a", 0.6278, 0.981, 0.5328], ["O", "1a", 0.7825, 0.6288, 0.1847], ["N", "1a", 0.1016, 0.4383, 0.4171], ["N", "1a", 0.1804, 0.2698, 0.3326], ["N", "1a", 0.1977, 0.6321, 0.7145], ["N", "1a", 0.3865, 0.323, 0.6139], ["N", "1a", 0.4805, 0.0309, 0.4144], ["H", "1a", 0.5791, 0.2913, 0.8253], ["H", "1a", 0.6236, 0.6829, 0.2381], ["H", "1a", 0.6792, 0.3919, 0.021], ["H", "1a", 0.8896, 0.5809, 0.2802]], "relaxed_in": "r²SCAN+rVV10", "before_relaxation": {"source": "a calculated one from the Materials Cloud three-dimensional crystals database, as copied in the data set Massive Atomic Diversity", "space_group": "P1", "cell": {"a": 4.582, "b": 6.155, "c": 7.824, "alpha": 96, "beta": 94.83, "gamma": 107.32}, "sites": [["K", "1a", 0, 0, 0], ["C", "1a", 0.2336, 0.4708, 0.5811], ["C", "1a", 0.3504, 0.2091, 0.4555], ["O", "1a", 0.0305, 0.7521, 0.6724], ["O", "1a", 0.3469, 0.6623, 0.8564], ["O", "1a", 0.4296, 0.93, 0.2663], ["O", "1a", 0.5969, 0.2416, 0.946], ["O", "1a", 0.636, 0.981, 0.535], ["O", "1a", 0.7764, 0.6247, 0.182], ["N", "1a", 0.0968, 0.4408, 0.4171], ["N", "1a", 0.1739, 0.2692, 0.3347], ["N", "1a", 0.2025, 0.6406, 0.7125], ["N", "1a", 0.3962, 0.3297, 0.6126], ["N", "1a", 0.4813, 0.028, 0.4171], ["H", "1a", 0.549, 0.2827, 0.8303], ["H", "1a", 0.6304, 0.6945, 0.2322], ["H", "1a", 0.6475, 0.3871, 0.0281], ["H", "1a", 0.8877, 0.5768, 0.2794]]}}, "values": {"formation_energy_eV_per_atom": -0.536, "energy_above_hull_meV_per_atom": 482, "cohesive_energy_eV_per_atom": 4.24, "band_gap_eV": 2.93, "gap_is_direct": false, "least_direct_gap_eV": 2.98, "density_g_per_cm3": 1.96, "volume_Å3_per_atom": 11.0, "magnetic_order": "none", "dimensions_of_bonding": 2, "is_polar": true, "nearest_neighbours_Å": {"O–H": 0.97, "O–N": 1.22, "C–N": 1.33, "N–N": 1.34, "K–O": 2.67}, "neighbours": {"K": "8 O at 2.67 to 3.24 Å and 1 N at 2.88 Å [1 more N at 3.32 Å]", "C1 and C2": "3 N at 1.33 to 1.43 Å", "O1": "1 N at 1.23 Å and 1 K at 2.82 Å", "O2": "1 N at 1.23 Å and 2 K at 3.11 Å", "O3": "1 N at 1.23 Å and 2 K at 2.89 and 3.24 Å", "O4": "2 H at 0.98 Å (106° apart) and 2 K at 2.67 and 2.81 Å (K–O–K 109°)", "O5": "1 N at 1.22 Å", "O6": "2 H at 0.97 and 0.98 Å (107° apart) and 1 K at 2.74 Å", "N1": "1 N at 1.34 Å and 1 C at 1.34 Å (N–N–C 105°)", "N2": "1 N at 1.34 Å, 1 C at 1.34 Å (N–N–C 105°) and 1 K at 2.88 Å", "N3 and N5": "2 O at 1.22 to 1.23 Å (124 to 125° apart) and 1 C at 1.43 Å", "N4": "2 C at 1.33 Å (99° apart)", "H1 and H4": "1 O at 0.98 Å, facing 1 N at 1.86 Å (O–H···N 166 to 171°)", "H2": "1 O at 0.97 Å, facing 1 O at 2.03 Å (O–H···O 146°)", "H3": "1 O at 0.98 Å, facing 1 O at 1.77 Å (O–H···O 171°)"}, "lowest_mixture_of_other_formulas": [{"formula": "KHCO3", "space_group": "P-1", "share_of_atoms": 0.333, "formation_energy_eV_per_atom": -1.664, "structure_is_from": "the Materials Project"}, {"formula": "N2", "space_group": "P4_2/mnm", "share_of_atoms": 0.259, "formation_energy_eV_per_atom": -0.047, "structure_is_from": "the Materials Project"}, {"formula": "NH4HCO3", "space_group": "Pccn", "share_of_atoms": 0.185, "formation_energy_eV_per_atom": -0.965, "structure_is_from": "the Materials Project"}, {"formula": "CO2", "space_group": "Pa-3", "share_of_atoms": 0.111, "formation_energy_eV_per_atom": -1.384, "structure_is_from": "the Materials Project"}, {"formula": "H2O", "space_group": "R-3", "share_of_atoms": 0.111, "formation_energy_eV_per_atom": -1.067, "structure_is_from": "the Materials Project"}], "energy_above_that_mixture_meV_per_atom": 482}, "notes_on_the_results": {"notes": ["The strongest bonds, judged by their lengths, form layers, and the shortest contact between those is O–H at 1.77 Å. Between atoms other than H it is O–O at 2.74 Å.", "No moments survive from a start with parallel spins.", "The band gap is indirect, from the zone-boundary point k = (0.5, 0, −0.5) to a point near k = (0.24, 0.05, −0.1). The least direct gap lies at the zone-boundary point k = (0.5, 0, 0). Here k is in the reciprocal axes of the conventional cell."]}, "run_times": {"relaxation_and_ground_state": ["The learned potential PET-MAD, first guess at the structure, which DFT may not use (18 atoms): 20 s on 4 vCPUs (Intel Xeon).", "r²SCAN+rVV10 single point (18 atoms, 60 k-points, spin-polarised): 13 s on 16 vCPUs (Intel Xeon).", "r²SCAN+rVV10 relaxation, 3 runs (18 atoms): from 14 s (60 k-points, 2 steps) to 26 s (60 k-points, 14 steps) on 16 vCPUs (Intel Xeon), summing to 64 s.", "r²SCAN+rVV10 single point with band energies, 2 runs (18 atoms, 60 k-points): 6 s (bands at 67 k-points) and 10 s (bands at 180 k-points) on 16 vCPUs (AMD EPYC).", "Together these used 26 vCPU-minutes."]}}